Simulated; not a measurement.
{"formula": "Sr2Ge", "space_group": "Fm-3m", "property": "relaxed structure and formation energy", "method": {"name": "r²SCAN", "program": "dft", "known_error": "On alloys and other crystals with few anions or none in our tests, it missed measured formation enthalpies by 0.05 eV per atom and volumes by 1.5% on average. Its competing phases and elements may have used any of our builds. Put on one zero, their energies agreed within 0.13 meV per atom in nine of ten, but about one magnetic run in fifty ended in another state."}, "notes": ["A learned potential took the relaxation's first steps, and DFT finished it. No distortion of lower symmetry was looked for, except any that an order of spins or orbitals brings, so the crystal may be unstable against one.", "The hull is built from a list of measured and predicted phases of these elements, in the same method. Most of those were relaxed by a learned potential and then loosely by DFT, which in a few left the potential's cell as it was.", "The formation energy is relative to fcc Sr (ferromagnetic in r²SCAN, unlike the real metal; the moments lower that metal by about 8 meV per Sr atom) and diamond Ge."], "caution": "Some of these results are doubtful; see the notes after them.", "structure": {"cell": {"a": 7.646}, "sites": [["Sr", "8c", 0.25, 0.25, 0.25], ["Ge", "4a", 0, 0, 0]], "relaxed_in": "r²SCAN", "before_relaxation": {"source": "a calculated one from the Alexandria database", "space_group": "Fm-3m", "cell": {"a": 7.681}, "sites": [["Sr", "8c", 0.25, 0.25, 0.25], ["Ge", "4a", 0, 0, 0]]}}, "values": {"formation_energy_eV_per_atom": -0.642, "energy_above_hull_meV_per_atom": 7, "cohesive_energy_eV_per_atom": 3.13, "band_gap_eV": 0.56, "gap_is_direct": true, "least_direct_gap_eV": 0.56, "density_g_per_cm3": 3.68, "volume_Å3_per_atom": 37.25, "magnetic_order": "none", "dimensions_of_bonding": 3, "is_polar": false, "nearest_neighbours_Å": {"Sr–Ge": 3.31}, "neighbours": {"Sr": "4 Ge at 3.31 Å and 6 Sr at 3.82 Å", "Ge": "8 Sr at 3.31 Å [cube]"}, "lowest_mixture_of_other_formulas": [{"formula": "Sr5Ge3", "space_group": "I4/mcm", "share_of_atoms": 0.533, "formation_energy_eV_per_atom": -0.661, "structure_is_from": "the Materials Project"}, {"formula": "Sr5Ge2", "space_group": "C2/c", "share_of_atoms": 0.467, "formation_energy_eV_per_atom": -0.51, "structure_is_from": "Alexandria"}], "energy_above_that_mixture_meV_per_atom": -52}, "measured": ["Measured on Sr2Ge (Pnma): volume 33.67 Å³/atom (diffraction)."], "notes_on_the_results": {"notes": ["With a gap as narrow as this crystal's, r²SCAN can put the wrong valley lowest, as it does in Ge.", "The crystal lies 7 meV per atom above another structure of this formula, a measured one (COD 1520914) in space group Pnma. That structure has a formation energy of −0.649 eV per atom and 33.5 Å³ per atom, and is listed with 12 atoms in its primitive cell. On its own mesh of k-points, that structure's gap is 0.7 eV in r²SCAN (a full calculation, which looks between those k-points, may find it up to 1 eV narrower, or closed).", "The relaxed crystal is itself among the listed phases, one built by analogy with a form of Ca₂Ge.", "No moments survive from a start with parallel spins.", "The band gap is direct, at X.", "At its size, the gap in r²SCAN is typically 20 to 40% too narrow, by our tests, and can be under half the real one."]}, "run_times": {"relaxation_and_ground_state": ["The learned potential PET-MAD, first guess at the structure, which DFT may not use (3 atoms): 11 s on 4 vCPUs (Intel Xeon).", "r²SCAN single point (3 atoms, 5×5×5 k-mesh, spin-polarised): 5 s on 4 vCPUs (AMD EPYC).", "r²SCAN relaxation, 2 runs (3 atoms): 6 s (7×7×7 k-mesh, 3 steps) and 7 s (6×6×6 k-mesh, 4 steps) on 4 vCPUs (AMD EPYC).", "r²SCAN single point with band energies, 2 runs (3 atoms, 6×6×6 k-mesh): 4 s (bands at 4 k-points) and 6 s (bands at 47 k-points) on 4 vCPUs (AMD EPYC).", "Together these used 2.6 vCPU-minutes."]}}